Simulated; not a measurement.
{"formula": "Sc2Rh3Ge5", "space_group": "Cmc2_1", "property": "orbital make-up of the electronic states", "method": {"name": "r²SCAN, with Löwdin's projections of the states", "program": "our DFT code", "known_error": "In our tests on 61 crystals, our DFT code and VASP agreed within 0.05 eV on a centre and 1 point on a share nine times in ten, but another choice of orbitals often changes a share by 10 to 60% of itself, and typically moves a centre by 0.1 eV, or by 0.3 for an early metal's d and 0.7 for a metal's p."}, "notes": ["Our DFT code projects the states on free atoms' orbitals, made orthogonal by Löwdin's method, and our own script averages over energy, so counts and shares are approximate.", "A shell's centre is the mean energy of the middle 80% of its filled states, over all its element's atoms, and its marks are the means around their 10% and 90% points. Its count includes its share of the bonds, so a formally empty shell has one too.", "Energies are from the Fermi level, and states are counted down to −12 eV, or −17 for Sc 3d, Ge 4s and Ge 4p. A shell may have gaps between its marks, so its centre is a mean and needn't be a level. Weight in a distant band can pull a mark far out, and the centre too.", "Densities of states are of both spins, and are converged to about 5%, except beside narrow peaks and in dips. Those at the Fermi level are averaged over about 0.1 eV, so beside a steep edge they take in its tail.", "The rest of the states lies in shells that aren't named, such as most elements' outer s, or in no orbital, as between the atoms. Most metals' empty p shells aren't projected on, so their neighbours' counts and shares take in part of that weight.", "The d shell of Sc is wide enough to take in part of the neighbours' states, so its weight in the filled states and at the Fermi level can be too high."], "caution": "The crystal's structure or ground state is in some doubt; see the notes after the results.", "values": {"filled_shells": {"Sc 3d": {"electrons_per_atom": 1.9, "centre_eV": -2.19, "lower_mark_eV": -6.9, "upper_mark_eV": -0.3}, "Rh 4d": {"electrons_per_atom": 8.4, "centre_eV": -3.02, "lower_mark_eV": -5.3, "upper_mark_eV": -1.2}, "Ge 4s": {"electrons_per_atom": 1.4, "centre_eV": -9.02, "lower_mark_eV": -11.1, "upper_mark_eV": -3.8}, "Ge 4p": {"electrons_per_atom": 2.8, "centre_eV": -3.57, "lower_mark_eV": -7.2, "upper_mark_eV": -0.7}}, "states_at_the_fermi_level_per_eV_per_atom": 0.35, "mean_states_per_eV_per_atom_in_ranges_from_the_fermi_level": {"−1.5 to 0 eV": 0.57, "−0.3 to 0 eV": 0.43, "0 to 0.3 eV": 0.28, "0 to 1.5 eV": 0.36}, "shares_at_the_fermi_level_percent": {"Ge 4p": 35, "Rh 4d": 30, "Sc 3d": 25, "Ge 4s": 5, "the rest": 6}, "states_at_the_fermi_level_per_eV_per_atom_of_its_element": {"Sc 3d": 0.44, "Rh 4d": 0.35, "Ge 4s": 0.034, "Ge 4p": 0.25}}, "structure": {"cell": {"a": 4.085, "b": 24.092, "c": 6.68}, "sites": [["Sc", "4a", 0, 0.0206, 0], ["Sc", "4a", 0, 0.3246, 0.0117], ["Rh", "4a", 0, 0.1058, 0.2666], ["Rh", "4a", 0, 0.2799, 0.5005], ["Rh", "4a", 0, 0.4462, 0.2174], ["Ge", "4a", 0, 0.101, 0.6352], ["Ge", "4a", 0, 0.2066, 0.2204], ["Ge", "4a", 0, 0.2084, 0.783], ["Ge", "4a", 0, 0.3849, 0.5247], ["Ge", "4a", 0, 0.4551, 0.8348]], "relaxed_in": "r²SCAN", "starting_structure": "a calculated one from the Alexandria database"}, "ground_state": {"method": "r²SCAN", "program": "our DFT code", "energy_above_hull_meV_per_atom": 43, "magnetic_order": "none"}, "notes_on_the_results": {"notes": ["Within 1.5 eV of the Fermi level the density of states, per eV and atom and averaged over about 0.1 eV, is highest (0.77) at the upper end of that range. Within 1.5 eV of the Fermi level it is lowest (0.22) at +0.45 eV.", "The remaining notes are on the crystal's structure and ground state.", "Learned potentials relaxed some other structures of this formula and put them higher, and DFT didn't calculate them, so one may still be lower."]}, "run_times": {"this_property": ["Our DFT code, r²SCAN single point with density of states (20 atoms, 486 k-points, 2,560-point k-mesh for the density of states): 6.7 min on 16 vCPUs (Intel Xeon)."]}}